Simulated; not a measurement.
{"formula": "La3SbAsO", "space_group": "P2_1/m", "property": "relaxed structure and formation energy", "method": {"name": "r²SCAN+rVV10", "program": "dft"}, "notes": ["A learned potential took the relaxation's first steps, and DFT finished it. No distortion of lower symmetry was looked for, except any that an order of spins or orbitals brings, so the crystal may be unstable against one.", "The values with spin–orbit coupling rest on a further run, with no atom moved and the spins started along c. All the others leave it out.", "The hull is built from a list of measured and predicted phases of these elements, in the same method. Most of those were relaxed by a learned potential and then loosely by DFT, which in a few left the potential's cell as it was.", "The states at the Fermi level are averaged over about 0.1 eV.", "A label such as La1 counts that element's sites, in the structure's order.", "Our list of phases has no other structure of this formula, so none was compared."], "caution": "Some of these results are doubtful; see the notes after them.", "values": {"formation_energy_eV_per_atom": -2.145, "energy_above_hull_meV_per_atom": 47, "cohesive_energy_eV_per_atom": 5.71, "band_gap_eV": 0.0, "states_at_fermi_level_per_eV_per_atom": 0.4, "unenhanced_sommerfeld_coefficient_mJ_per_K2_per_mol_of_atoms": 0.94, "density_g_per_cm3": 5.84, "volume_Å3_per_atom": 29.85, "magnetic_order": "ferromagnetic", "kind_of_order_is_decided_in_this_method": false, "net_moment_μB_per_formula_unit": 0.22, "formation_energy_with_spin_orbit_eV_per_atom": -2.148, "band_gap_with_spin_orbit_eV": 0.0, "dimensions_of_bonding": 3, "is_polar": false, "nearest_neighbours_Å": {"La–O": 2.34, "La–As": 3.01, "La–Sb": 3.26}, "neighbours": {"La1": "3 As (1 at 3.01 and 2 at 3.03 Å) and 2 Sb at 3.26 Å [LaAs₃, with angles of 90 and 91°]", "La2": "3 O (1 at 2.34 and 2 at 2.42 Å), 1 As at 3.13 Å, 2 Sb at 3.50 Å and 5 La (2 at 3.71, 1 at 3.85 and 2 at 3.90 Å)", "La3": "1 O at 2.39 Å, 2 As at 3.05 Å, 3 Sb (2 at 3.30 and 1 at 3.40 Å) and 3 La (1 at 3.85 and 2 at 3.90 Å)", "Sb": "7 La at 3.26 to 3.50 Å", "As": "6 La at 3.01 to 3.13 Å [AsLa₆ octahedron, angles 78 to 102°]", "O": "4 La (1 at 2.34, 1 at 2.39 and 2 at 2.42 Å) [OLa₄ tetrahedron, angles 102 to 126°]"}, "lowest_mixture_of_other_formulas": [{"formula": "La9Sb5O5", "space_group": "P4/n", "share_of_atoms": 0.528, "formation_energy_eV_per_atom": -2.494, "structure_is_from": "the Materials Project"}, {"formula": "LaAs", "space_group": "Fm-3m", "share_of_atoms": 0.333, "formation_energy_eV_per_atom": -1.834, "structure_is_from": "the Materials Project"}, {"formula": "La2Sb", "space_group": "I4/mmm", "share_of_atoms": 0.083, "formation_energy_eV_per_atom": -1.091, "structure_is_from": "the Materials Project"}, {"formula": "LaO", "space_group": "Fm-3m", "share_of_atoms": 0.056, "formation_energy_eV_per_atom": -3.13, "structure_is_from": "the Materials Project"}], "energy_above_that_mixture_meV_per_atom": 47}, "structure": {"cell": {"a": 9.089, "b": 4.31, "c": 9.318, "beta": 101.15}, "sites": [["La", "2e", 0.078, 0.25, 0.3308], ["La", "2e", 0.3313, 0.25, 0.9826], ["La", "2e", 0.6102, 0.25, 0.3509], ["Sb", "2e", 0.6693, 0.25, 0.7221], ["As", "2e", 0.1549, 0.25, 0.6594], ["O", "2e", 0.5857, 0.25, 0.0903]], "relaxed_in": "r²SCAN+rVV10", "before_relaxation": {"source": "a calculated one from the Alexandria database", "space_group": "P2_1/m", "cell": {"a": 9.131, "b": 4.326, "c": 9.383, "beta": 101.09}, "sites": [["La", "2e", 0.0799, 0.25, 0.3356], ["La", "2e", 0.3328, 0.25, 0.9829], ["La", "2e", 0.6101, 0.25, 0.3504], ["Sb", "2e", 0.671, 0.25, 0.723], ["As", "2e", 0.1546, 0.25, 0.6615], ["O", "2e", 0.5854, 0.25, 0.0902]]}}, "notes_on_the_results": {"notes": ["Through its 3 As, La1 shares edges with 3 La, and corners with 9 La (La–As–La 90 to 180°). Through its 1 As and 3 O, La2 shares edges with 4 La, and corners with 6 La (La–O/As–La 102 to 163°). Through its 2 As and 1 O, La3 shares edges with 3 La, and corners with 7 La (La–O/As–La 90 to 180°). That count leaves out Sb.", "The formation energy is relative to double hcp La, rhombohedral Sb, grey As and O₂ molecules.", "The magnetic order is undecided, since no order with opposed spins was tried. DFT often gives a metal weak moments that the real one lacks, so this one's may not be real.", "Its states at the Fermi level have no value with spin–orbit coupling, since the ground state and the further runs with it and without it don't all have the same net moment, which may or may not be the coupling's doing."], "on_the_method": {"known_error": "On compounds with a large volume per atom in our tests, it missed measured formation enthalpies by 0.06 eV per atom and volumes by 1.7% on average. Its competing phases and elements may have used any of our builds. Put on one zero, their energies agreed within 0.13 meV per atom in nine of ten, but about one magnetic run in fifty ended in another state."}}, "run_times": {"relaxation_and_ground_state": ["The learned potential PET-MAD, first guess at the structure, which DFT may not use (12 atoms): 12 s on 4 vCPUs (AMD EPYC).", "r²SCAN+rVV10 single point (12 atoms, 24 k-points, spin-polarised): 26 s on 4 vCPUs (AMD EPYC).", "r²SCAN+rVV10 single point, 5 runs (12 atoms): from 7 s (90 k-points, light settings) to 64 s (252 k-points, spin-polarised) on 16 vCPUs (AMD EPYC), summing to 1.9 min.", "r²SCAN+rVV10 relaxation, 2 runs (12 atoms, 120 k-points): 24 s (7 steps) and 43 s (spin-polarised, 5 steps) on 16 vCPUs (AMD EPYC).", "r²SCAN+rVV10 single point with band energies (12 atoms, 252 k-points, bands at 172 k-points, spin-polarised): 1.8 min on 16 vCPUs (AMD EPYC).", "r²SCAN+rVV10 single point with density of states (12 atoms, 70 k-points, 560-point k-mesh for the density of states, spin-polarised): 36 s on 16 vCPUs (AMD EPYC).", "r²SCAN+rVV10+SOC single point with density of states (12 atoms, 70 k-points, 560-point k-mesh for the density of states): 2.4 min on 16 vCPUs (AMD EPYC).", "Together these used 2.1 vCPU-hours."]}}